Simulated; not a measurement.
{"formula": "Y2Zn3Sn3", "space_group": "Pmmm", "property": "relaxed structure and formation energy", "method": {"name": "r²SCAN", "program": "dft", "known_error": "On alloys and other crystals with few anions or none in our tests, it missed measured formation enthalpies by 0.05 eV per atom and volumes by 1.5% on average. Its competing phases and elements may have used any of our builds. Put on one zero, their energies agreed within 0.13 meV per atom in nine of ten, but about one magnetic run in fifty ended in another state."}, "notes": ["The values with spin–orbit coupling rest on a further run, with no atom moved. All the others leave it out.", "The hull is built from a list of measured and predicted phases of these elements, in the same method. Most of those were relaxed by a learned potential and then loosely by DFT, which in a few left the potential's cell as it was.", "In our tests the cohesive energies of 22 transition metals missed by 0.4 eV per atom on average, and a compound carries its elements' errors in proportion.", "The states at the Fermi level are averaged over about 0.1 eV.", "A label such as Zn1 counts that element's sites, in the structure's order.", "The formation energy is relative to hcp Y (ferromagnetic in r²SCAN, unlike the real metal; the moments lower that metal by about 40 meV per Y atom), hcp Zn and grey Sn.", "Our list of phases has no other structure of this formula, so none was compared.", "r²SCAN puts grey tin, the reference for Sn, about 0.1 eV per atom too far below white tin, the metal (against the real difference in Mehl et al., arXiv:2010.07168). So a metal's formation energy can be about 0.1 eV too high for each Sn atom, as our fit to measured intermetallics also finds, with a wide scatter. That changes its energy above the hull only where elemental Sn is a competing phase."], "values": {"formation_energy_eV_per_atom": -0.405, "energy_above_hull_meV_per_atom": 119, "cohesive_energy_eV_per_atom": 3.21, "band_gap_eV": 0.0, "states_at_fermi_level_per_eV_per_atom": 0.38, "unenhanced_sommerfeld_coefficient_mJ_per_K2_per_mol_of_atoms": 0.9, "density_g_per_cm3": 6.95, "volume_Å3_per_atom": 21.81, "magnetic_order": "none", "formation_energy_with_spin_orbit_eV_per_atom": -0.406, "band_gap_with_spin_orbit_eV": 0.0, "states_at_fermi_level_with_spin_orbit_per_eV_per_atom": 0.38, "dimensions_of_bonding": 3, "is_polar": false, "nearest_neighbours_Å": {"Zn–Zn": 2.97, "Zn–Sn": 2.98, "Y–Sn": 3.11, "Sn–Sn": 3.14}, "neighbours": {"Y": "6 Sn (2 at 3.11, 2 at 3.14 and 2 at 3.15 Å) and 6 Zn (2 at 3.12 and 4 at 3.15 Å) [cuboctahedron]", "Zn1": "4 Zn at 2.97 Å, 4 Y at 3.12 Å and 4 Sn at 3.14 Å [cuboctahedron]", "Zn2": "2 Zn at 2.97 Å, 6 Sn (2 at 2.98, 2 at 3.30 and 2 at 3.31 Å) and 4 Y at 3.15 Å [cuboctahedron]", "Sn1": "8 Zn (4 at 2.98 and 4 at 3.14 Å) and 4 Y at 3.11 Å [cuboctahedron]", "Sn2": "4 Y at 3.14 Å, 4 Sn at 3.14 Å and 4 Zn at 3.31 Å [cuboctahedron]", "Sn3": "4 Sn at 3.14 Å, 4 Y at 3.15 Å and 4 Zn at 3.30 Å"}, "lowest_mixture_of_other_formulas": [{"formula": "YZnSn", "space_group": "P6_3/mmc", "share_of_atoms": 0.7, "formation_energy_eV_per_atom": -0.685, "structure_is_from": "the Materials Project"}, {"formula": "Y2Zn17", "space_group": "R-3m", "share_of_atoms": 0.158, "formation_energy_eV_per_atom": -0.283, "structure_is_from": "the Materials Project"}, {"formula": "Sn", "share_of_atoms": 0.142}], "energy_above_that_mixture_meV_per_atom": 119}, "structure": {"cell": {"a": 4.431, "b": 4.461, "c": 8.826}, "sites": [["Y", "2q", 0, 0, 0.248], ["Zn", "1e", 0, 0.5, 0], ["Zn", "2t", 0.5, 0.5, 0.2233], ["Sn", "1b", 0.5, 0, 0], ["Sn", "1d", 0.5, 0, 0.5], ["Sn", "1g", 0, 0.5, 0.5]], "relaxed_in": "r²SCAN", "before_relaxation": {"source": "a guess, made by putting other elements into a known structure and scaling its cell", "space_group": "Pmmm", "cell": {"a": 4.423, "b": 4.589, "c": 8.552}, "sites": [["Y", "2q", 0, 0, 0.2551], ["Zn", "1e", 0, 0.5, 0], ["Zn", "2t", 0.5, 0.5, 0.2402], ["Sn", "1b", 0.5, 0, 0], ["Sn", "1d", 0.5, 0, 0.5], ["Sn", "1g", 0, 0.5, 0.5]]}}, "notes_on_the_results": {"notes": ["DFT reaches this structure both by itself and after a learned potential has taken the relaxation's first steps. No distortion of lower symmetry was looked for, except any that an order of spins or orbitals brings, so the crystal may be unstable against one.", "No lower state came from starting with parallel or opposed spins."]}, "run_times": {"relaxation_and_ground_state": ["The learned potential PET-MAD, first guess at the structure, which DFT may not use (8 atoms): 16 s on 4 vCPUs (AMD EPYC).", "r²SCAN single point, 11 runs (8 atoms): from 10 s (180 k-points, light settings) to 25 s (180 k-points, spin-polarised, light settings) on 4 vCPUs (AMD EPYC), summing to 2.8 min.", "r²SCAN single point, 4 runs (16 atoms, spin-polarised, light settings): from 9 s (112 k-points) to 12 s (96 k-points) on 16 vCPUs (AMD EPYC), summing to 39 s.", "r²SCAN relaxation, 2 runs (8 atoms): 11 s (216 k-points, 5 steps) and 13 s (540 k-points, 4 steps) on 16 vCPUs (AMD EPYC).", "r²SCAN relaxation (8 atoms, 90 k-points, 5 steps): 15 s on 4 vCPUs (AMD EPYC).", "r²SCAN single point with band energies (8 atoms, 280 k-points, bands at 246 k-points): 10 s on 16 vCPUs (AMD EPYC).", "r²SCAN single point with density of states (8 atoms, 120 k-points, 960-point k-mesh for the density of states): 10 s on 16 vCPUs (AMD EPYC).", "r²SCAN+SOC single point with density of states (8 atoms, 120 k-points, 960-point k-mesh for the density of states): 21 s on 16 vCPUs (AMD EPYC).", "Together these used 41 vCPU-minutes."]}}